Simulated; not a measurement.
{"formula": "CuGaS2", "space_group": "I-42d", "property": "the optical frequencies, with the atoms that move in each", "method": {"name": "lattice dynamics at Γ, starting from the crystal as relaxed in r²SCAN-L", "program": "VASP 6.6.1", "run_in": "r²SCAN-L", "as_run": ["VASP calculated the vibrations at Γ from displacements in r²SCAN-L, for the relaxed crystal."], "in_general": "The harmonic frequencies at the zone centre of the primitive cell are calculated in the ground state's own method and magnetic order, for a metal or an insulator. They leave out the longitudinal shift, anharmonicity and the rest of the zone, so they can't show that a crystal is stable. Against 15 or more crystals' measurements, r²SCAN's and HSE06's highest frequency was typically 2 or 3% off, more if soft. Our DFT code gives the force constants, or VASP the forces on displaced atoms, from which our own scripts take them. The scripts impose the crystal's symmetry and the acoustic sum rule, and find the modes."}, "notes": ["VASP calculated the vibrations at Γ from displacements in r²SCAN-L, for the relaxed crystal."], "structure": {"cell": {"a": 5.34, "c": 10.548}, "sites": [["Cu", "4a", 0, 0, 0], ["Ga", "4b", 0, 0, 0.5], ["S", "8d", 0.2505, 0.25, 0.125]], "relaxed_in": "r²SCAN-L", "starting_structure": "a measured one from the Crystallography Open Database"}, "values": {"lowest_optical_vibration_at_Γ_in_cm⁻¹": 77, "highest_vibration_at_Γ_without_the_longitudinal_shift_in_cm⁻¹": 350}, "notes_on_the_results": {"notes": ["Optical vibrations at Γ in cm⁻¹, each with the element that has the largest share of its kinetic energy: 77 (×2, 76% Cu), 95 (51% Cu), 101 (78% Cu), 116 (×2, 56% Ga), 165 (×2, 46% Cu), 195 (67% Ga), 248 (73% S), 262 (×2, 78% S), 290 (100% S), 301 (100% S), 319 (×2, 67% S), 338 (100% S), 343 (×2, 82% S), 345 (80% S), 350 (83% S). In a polar crystal these are the transverse frequencies.", "Each element's frequency in cm⁻¹, if one of its atoms moved in every primitive cell, all in step, with the other atoms held, as a root mean square over sites and directions: Cu 128, Ga 198 and S 286. The root mean square of all the frequencies at Γ, with the three acoustic ones as zero, is 234 cm⁻¹."]}, "run_times": {"this_calculation": ["VASP, r²SCAN-L forces in one displaced cell for Γ phonons, 12 runs (8 atoms, 147 k-points): 89 s to 3.5 min each on 16 vCPUs, summing to 28 min."]}}